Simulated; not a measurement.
{"material": "amorphous Si₀.₈Al₀.₂O₁.₉ on 4H-SiC", "family": "amorphous insulators on GaN and silicon carbide", "design": {"channel": "4H-SiC", "host": "Si", "guest": "Al", "share": 0.2, "nitrogen": 0}, "what": "one periodic stack of amorphous Si₀.₈Al₀.₂O₁.₉ and 4H-SiC(0001), with two interfaces", "formula": "Al8C120H24O88Si152", "method": "Quenched from the melt with the learned potential PET-MAD, and partly relaxed in r²SCAN with the channel's inner planes held. The barriers use this stack's line-up, HSE06 edges for the channel, and dielectric-dependent PBE0 edges for the vibrating glass. The channel is two mirrored halves, whose backs are capped with hydrogen and face each other across a gap.", "check_against_measurements": {"summary": "Barriers for holes were compared with 18 photoemission values from three groups, mostly of simple oxides on GaN. A change of insulator within one group's values was 0.63 eV off, against 1.03 eV for predicting no change, but among the metal oxides alone it was hardly better than predicting no change. Barriers for electrons failed the same check (1.6 eV off, no better than no change), and oxynitrides, the interface's own dipole and the other properties are unchecked.", "properties": {"barrier for holes": {"bar": "missed, with an error in a change of 0.63 eV, where 0.5 was allowed and predicting no change gives 1.03", "least_change_taken_as_resolved": "0.65 eV"}}, "failed": {"barrier for electrons": "an error in a change of 1.63 eV, against a bar of 0.50 and 1.60 for predicting no change"}}, "known_limit": "Against 12 measured cases on GaN and SiC, ten of this method's conduction edges were within about 0.8 eV, as often high as low. MgO's was about 3 eV too low, and that of an oxide of Al and Ti 1.5 eV too high. So a change in the barrier for electrons between insulators was no better than predicting none.", "caveats": ["By our own rule, a cell is partly crystallised if its cations' strongest Bragg peak is over half a perfect crystal's. Glassy ones have 0.15 to 0.4 of it, and some lie between.", "The hybrid's gaps of these glasses can miss those of real films by about 2 eV either way. Silica's is 9.9 eV against a measured 8.9 (Afanas'ev and Stesmans, 2000), and MgO's barriers on GaN are 2.3 eV for holes and 0.1 for electrons, against a measured 1.2 and 2.8 (Supardan and colleagues, 2019)."], "against_photoemission": "This very pair wasn't compared. In the check's SiO₂ on 4H-SiC, the insulator's conduction edge over the channel's valence edge is 0.13 eV above one group's measured value, and the barrier for holes is 0.88 eV above one group's measured value. This design may miss by another amount.", "quench_ps": 13.8, "partly_crystallised": false, "strongest_bragg_peak_of_the_cations": 0.193, "barriers_ev": {"electrons": 1.914, "holes": 3.926}, "r2scan_gap_at_one_k_point_ev": 0.59, "largest_force_left_ev_angstrom": 0.071, "structure_from_learned_potential": {"lattice_angstrom": [[9.228, 5.328, 0.0], [-9.228, 5.328, 0.0], [0.0, 0.0, 46.517]], "sites_fractional": [["Si", 0.0002, 0.4986, 0.5857], ["Si", 0.1596, 0.8273, 0.5906], ["Si", 0.995, 0.999, 0.5904], ["Si", 0.1668, 0.3367, 0.5879], ["Si", 0.3356, 0.671, 0.5888], ["Si", 0.3335, 0.1704, 0.5893], ["Si", 0.5002, 0.499, 0.5864], ["Si", 0.6606, 0.8299, 0.5888], ["Si", 0.5015, 0.0025, 0.5893], ["Si", 0.6631, 0.3348, 0.589], ["Si", 0.8348, 0.6672, 0.5893], ["Si", 0.8377, 0.1703, 0.5869], ["C", 0.1679, 0.6681, 0.5754], ["C", 0.3299, 0.9984, 0.5779], ["C", 0.1643, 0.1664, 0.5768], ["C", 0.3342, 0.5031, 0.5754], ["C", 0.4994, 0.8361, 0.5749], ["C", 0.4985, 0.3317, 0.5737], ["C", 0.6684, 0.6676, 0.5756], ["C", 0.8292, 0.9977, 0.576], ["C", 0.6674, 0.1695, 0.5761], ["C", 0.8316, 0.4999, 0.5756], ["C", 0.9992, 0.8345, 0.576], ["C", 0.002, 0.3342, 0.5727], ["Si", 0.1674, 0.6675, 0.5348], ["Si", 0.3322, 0.9993, 0.5358], ["Si", 0.1661, 0.1663, 0.5354], ["Si", 0.3331, 0.5006, 0.5347], ["Si", 0.5, 0.834, 0.5347], ["Si", 0.4997, 0.3327, 0.5342], ["Si", 0.6676, 0.6672, 0.5349], ["Si", 0.8325, 0.9991, 0.5351], ["Si", 0.6666, 0.1672, 0.535], ["Si", 0.8324, 0.4998, 0.5348], ["Si", 0.0, 0.8337, 0.5353], ["Si", 0.0005, 0.3334, 0.5336], ["C", 0.1667, 0.5, 0.5216], ["C", 0.3333, 0.8333, 0.5216], ["C", 0.1667, 1.0, 0.5216], ["C", 0.3333, 0.3333, 0.5216], ["C", 0.5, 0.6667, 0.5216], ["C", 0.5, 0.1667, 0.5216], ["C", 0.6667, 0.5, 0.5216], ["C", 0.8333, 0.8333, 0.5216], ["C", 0.6667, 1.0, 0.5216], ["C", 0.8333, 0.3333, 0.5216], ["C", 0.0, 0.6667, 0.5216], ["C", 0.0, 0.1667, 0.5216], ["Si", 0.1667, 0.5, 0.4809], ["Si", 0.3333, 0.8333, 0.4809], ["Si", 0.1667, 1.0, 0.4809], ["Si", 0.3333, 0.3333, 0.4809], ["Si", 0.5, 0.6667, 0.4809], ["Si", 0.5, 0.1667, 0.4809], ["Si", 0.6667, 0.5, 0.4809], ["Si", 0.8333, 0.8333, 0.4809], ["Si", 0.6667, 1.0, 0.4809], ["Si", 0.8333, 0.3333, 0.4809], ["Si", 0.0, 0.6667, 0.4809], ["Si", 0.0, 0.1667, 0.4809], ["C", 0.1667, 0.6667, 0.4673], ["C", 0.3333, 0.0, 0.4673], ["C", 0.1667, 0.1667, 0.4673], ["C", 0.3333, 0.5, 0.4673], ["C", 0.5, 0.8333, 0.4673], ["C", 0.5, 0.3333, 0.4673], ["C", 0.6667, 0.6667, 0.4673], ["C", 0.8333, 0.0, 0.4673], ["C", 0.6667, 0.1667, 0.4673], ["C", 0.8333, 0.5, 0.4673], ["C", 0.0, 0.8333, 0.4673], ["C", 0.0, 0.3333, 0.4673], ["Si", 0.1667, 0.6667, 0.4267], ["Si", 0.3333, 0.0, 0.4267], ["Si", 0.1667, 0.1667, 0.4267], ["Si", 0.3333, 0.5, 0.4267], ["Si", 0.5, 0.8333, 0.4267], ["Si", 0.5, 0.3333, 0.4267], ["Si", 0.6667, 0.6667, 0.4267], ["Si", 0.8333, 0.0, 0.4267], ["Si", 0.6667, 0.1667, 0.4267], ["Si", 0.8333, 0.5, 0.4267], ["Si", 0.0, 0.8333, 0.4267], ["Si", 0.0, 0.3333, 0.4267], ["C", 1.0, 0.5, 0.4133], ["C", 0.1667, 0.8333, 0.4133], ["C", 0.0, 0.0, 0.4133], ["C", 0.1667, 0.3333, 0.4133], ["C", 0.3333, 0.6667, 0.4133], ["C", 0.3333, 0.1667, 0.4133], ["C", 0.5, 0.5, 0.4133], ["C", 0.6667, 0.8333, 0.4133], ["C", 0.5, 1.0, 0.4133], ["C", 0.6667, 0.3333, 0.4133], ["C", 0.8333, 0.6667, 0.4133], ["C", 0.8333, 0.1667, 0.4133], ["Si", 1.0, 0.5, 0.3726], ["Si", 0.1667, 0.8333, 0.3726], ["Si", 0.0, 0.0, 0.3726], ["Si", 0.1667, 0.3333, 0.3726], ["Si", 0.3333, 0.6667, 0.3726], ["Si", 0.3333, 0.1667, 0.3726], ["Si", 0.5, 0.5, 0.3726], ["Si", 0.6667, 0.8333, 0.3726], ["Si", 0.5, 1.0, 0.3726], ["Si", 0.6667, 0.3333, 0.3726], ["Si", 0.8333, 0.6667, 0.3726], ["Si", 0.8333, 0.1667, 0.3726], ["C", 0.1667, 0.6667, 0.3591], ["C", 0.3333, 0.0, 0.3591], ["C", 0.1667, 0.1667, 0.3591], ["C", 0.3333, 0.5, 0.3591], ["C", 0.5, 0.8333, 0.3591], ["C", 0.5, 0.3333, 0.3591], ["C", 0.6667, 0.6667, 0.3591], ["C", 0.8333, 0.0, 0.3591], ["C", 0.6667, 0.1667, 0.3591], ["C", 0.8333, 0.5, 0.3591], ["C", 0.0, 0.8333, 0.3591], ["C", 0.0, 0.3333, 0.3591], ["H", 0.1667, 0.6667, 0.3361], ["H", 0.3333, 0.0, 0.3361], ["H", 0.1667, 0.1667, 0.3361], ["H", 0.3333, 0.5, 0.3361], ["H", 0.5, 0.8333, 0.3361], ["H", 0.5, 0.3333, 0.3361], ["H", 0.6667, 0.6667, 0.3361], ["H", 0.8333, 0.0, 0.3361], ["H", 0.6667, 0.1667, 0.3361], ["H", 0.8333, 0.5, 0.3361], ["H", 0.0, 0.8333, 0.3361], ["H", 0.0, 0.3333, 0.3361], ["Si", 0.0007, 0.5018, 0.997], ["Si", 0.171, 0.8364, 0.9974], ["Si", 0.0024, 1.0, 0.0007], ["Si", 0.1652, 0.3344, 0.0007], ["Si", 0.3345, 0.6708, 0.9985], ["Si", 0.3345, 0.1775, 0.9988], ["Si", 0.5015, 0.5059, 0.0018], ["Si", 0.667, 0.8418, 0.9995], ["Si", 0.4985, 0.0037, 0.9994], ["Si", 0.6658, 0.3382, 0.9995], ["Si", 0.8323, 0.6686, 0.9996], ["Si", 0.836, 0.1681, 0.9998], ["C", 0.1657, 0.6674, 0.0123], ["C", 0.3326, 0.0071, 0.0124], ["C", 0.1666, 0.1687, 0.014], ["C", 0.3329, 0.5029, 0.0131], ["C", 0.5001, 0.837, 0.0137], ["C", 0.501, 0.3376, 0.0142], ["C", 0.6688, 0.6743, 0.0136], ["C", 0.8359, 0.0027, 0.0139], ["C", 0.6682, 0.171, 0.0121], ["C", 0.835, 0.5024, 0.0126], ["C", 0.0016, 0.8323, 0.0124], ["C", 0.9996, 0.3368, 0.0128], ["Si", 0.1661, 0.6667, 0.0531], ["Si", 0.3329, 0.0012, 0.0533], ["Si", 0.1668, 0.1667, 0.0542], ["Si", 0.3332, 0.5009, 0.0539], ["Si", 0.4997, 0.8337, 0.0538], ["Si", 0.5, 0.3333, 0.0543], ["Si", 0.6673, 0.6685, 0.0541], ["Si", 0.8336, 0.0003, 0.0542], ["Si", 0.6667, 0.1675, 0.0535], ["Si", 0.8342, 0.5005, 0.0535], ["Si", 0.0005, 0.8326, 0.0535], ["Si", 0.9998, 0.3344, 0.0537], ["C", 0.1667, 0.5, 0.0675], ["C", 0.3333, 0.8333, 0.0675], ["C", 0.1667, 1.0, 0.0675], ["C", 0.3333, 0.3333, 0.0675], ["C", 0.5, 0.6667, 0.0675], ["C", 0.5, 0.1667, 0.0675], ["C", 0.6667, 0.5, 0.0675], ["C", 0.8333, 0.8333, 0.0675], ["C", 0.6667, 1.0, 0.0675], ["C", 0.8333, 0.3333, 0.0675], ["C", 0.0, 0.6667, 0.0675], ["C", 0.0, 0.1667, 0.0675], ["Si", 0.1667, 0.5, 0.1083], ["Si", 0.3333, 0.8333, 0.1083], ["Si", 0.1667, 1.0, 0.1083], ["Si", 0.3333, 0.3333, 0.1083], ["Si", 0.5, 0.6667, 0.1083], ["Si", 0.5, 0.1667, 0.1083], ["Si", 0.6667, 0.5, 0.1083], ["Si", 0.8333, 0.8333, 0.1083], ["Si", 0.6667, 1.0, 0.1083], ["Si", 0.8333, 0.3333, 0.1083], ["Si", 0.0, 0.6667, 0.1083], ["Si", 0.0, 0.1667, 0.1083], ["C", 0.1667, 0.6667, 0.1218], ["C", 0.3333, 0.0, 0.1218], ["C", 0.1667, 0.1667, 0.1218], ["C", 0.3333, 0.5, 0.1218], ["C", 0.5, 0.8333, 0.1218], ["C", 0.5, 0.3333, 0.1218], ["C", 0.6667, 0.6667, 0.1218], ["C", 0.8333, 0.0, 0.1218], ["C", 0.6667, 0.1667, 0.1218], ["C", 0.8333, 0.5, 0.1218], ["C", 0.0, 0.8333, 0.1218], ["C", 0.0, 0.3333, 0.1218], ["Si", 0.1667, 0.6667, 0.1624], ["Si", 0.3333, 0.0, 0.1624], ["Si", 0.1667, 0.1667, 0.1624], ["Si", 0.3333, 0.5, 0.1624], ["Si", 0.5, 0.8333, 0.1624], ["Si", 0.5, 0.3333, 0.1624], ["Si", 0.6667, 0.6667, 0.1624], ["Si", 0.8333, 0.0, 0.1624], ["Si", 0.6667, 0.1667, 0.1624], ["Si", 0.8333, 0.5, 0.1624], ["Si", 0.0, 0.8333, 0.1624], ["Si", 0.0, 0.3333, 0.1624], ["C", 1.0, 0.5, 0.1758], ["C", 0.1667, 0.8333, 0.1758], ["C", 0.0, 0.0, 0.1758], ["C", 0.1667, 0.3333, 0.1758], ["C", 0.3333, 0.6667, 0.1758], ["C", 0.3333, 0.1667, 0.1758], ["C", 0.5, 0.5, 0.1758], ["C", 0.6667, 0.8333, 0.1758], ["C", 0.5, 1.0, 0.1758], ["C", 0.6667, 0.3333, 0.1758], ["C", 0.8333, 0.6667, 0.1758], ["C", 0.8333, 0.1667, 0.1758], ["Si", 1.0, 0.5, 0.2165], ["Si", 0.1667, 0.8333, 0.2165], ["Si", 0.0, 0.0, 0.2165], ["Si", 0.1667, 0.3333, 0.2165], ["Si", 0.3333, 0.6667, 0.2165], ["Si", 0.3333, 0.1667, 0.2165], ["Si", 0.5, 0.5, 0.2165], ["Si", 0.6667, 0.8333, 0.2165], ["Si", 0.5, 1.0, 0.2165], ["Si", 0.6667, 0.3333, 0.2165], ["Si", 0.8333, 0.6667, 0.2165], ["Si", 0.8333, 0.1667, 0.2165], ["C", 0.1667, 0.6667, 0.2301], ["C", 0.3333, 0.0, 0.2301], ["C", 0.1667, 0.1667, 0.2301], ["C", 0.3333, 0.5, 0.2301], ["C", 0.5, 0.8333, 0.2301], ["C", 0.5, 0.3333, 0.2301], ["C", 0.6667, 0.6667, 0.2301], ["C", 0.8333, 0.0, 0.2301], ["C", 0.6667, 0.1667, 0.2301], ["C", 0.8333, 0.5, 0.2301], ["C", 0.0, 0.8333, 0.2301], ["C", 0.0, 0.3333, 0.2301], ["H", 0.1667, 0.6667, 0.2531], ["H", 0.3333, 0.0, 0.2531], ["H", 0.1667, 0.1667, 0.2531], ["H", 0.3333, 0.5, 0.2531], ["H", 0.5, 0.8333, 0.2531], ["H", 0.5, 0.3333, 0.2531], ["H", 0.6667, 0.6667, 0.2531], ["H", 0.8333, 0.0, 0.2531], ["H", 0.6667, 0.1667, 0.2531], ["H", 0.8333, 0.5, 0.2531], ["H", 0.0, 0.8333, 0.2531], ["H", 0.0, 0.3333, 0.2531], ["O", 0.6624, 0.0503, 0.922], ["Si", 0.4925, 0.7375, 0.6456], ["O", 0.7202, 0.078, 0.8216], ["O", 0.2445, 0.3614, 0.8702], ["O", 0.3629, 0.7412, 0.7336], ["O", 0.3921, 0.8439, 0.9124], ["O", 0.0528, 0.7673, 0.8658], ["Si", 0.3976, 0.41, 0.8542], ["Si", 0.9736, 0.4683, 0.9266], ["O", 0.3387, 0.6844, 0.964], ["Si", 0.7962, 0.0742, 0.7927], ["O", 0.5174, 0.5104, 0.9668], ["Si", 0.9643, 0.7342, 0.8959], ["O", 0.9628, 0.5819, 0.6676], ["Si", 0.0065, 0.3469, 0.6345], ["O", 0.1575, 0.7597, 0.7608], ["Si", 0.2543, 0.283, 0.9442], ["O", 0.4582, 0.3675, 0.775], ["Si", 0.756, 0.0125, 0.9441], ["Si", 0.8561, 0.1972, 0.6857], ["Si", 0.4666, 0.7758, 0.8932], ["O", 0.2293, 0.8649, 0.7089], ["O", 0.3537, 0.6886, 0.6241], ["Si", 0.6553, 0.5058, 0.9529], ["O", 0.8487, 0.3165, 0.7098], ["Si", 0.6398, 0.6256, 0.8957], ["O", 0.13, 0.7935, 0.6257], ["O", 0.9816, 0.3509, 0.6685], ["O", 0.9758, 0.1274, 0.6795], ["O", 0.8667, 0.9963, 0.9224], ["O", 0.5503, 0.8796, 0.8645], ["O", 0.6583, 0.3617, 0.9643], ["Al", 0.5046, 0.8828, 0.7555], ["O", 0.4687, 0.5236, 0.7174], ["O", 0.6532, 0.3158, 0.75], ["O", 0.0851, 0.58, 0.7152], ["Al", 0.3864, 0.0498, 0.7101], ["O", 0.2666, 0.0297, 0.8718], ["Si", 0.9321, 0.4962, 0.6984], ["O", 0.1901, 0.8373, 0.9628], ["O", 0.5116, 0.0069, 0.6243], ["O", 0.6761, 0.8678, 0.9643], ["O", 0.6338, 0.5087, 0.919], ["O", 0.4441, 0.1185, 0.7845], ["O", 0.5216, 0.8711, 0.6696], ["O", 0.4366, 0.2811, 0.851], ["O", 0.4939, 0.382, 0.6707], ["O", 0.0093, 0.9904, 0.9661], ["Si", 0.9935, 0.9612, 0.8029], ["Si", 0.0149, 0.0, 0.9315], ["Al", 0.0728, 0.8831, 0.705], ["O", 0.3846, 0.4599, 0.8218], ["O", 0.6943, 0.0551, 0.765], ["O", 0.4706, 0.6128, 0.7726], ["Si", 0.4702, 0.2358, 0.7617], ["O", 0.633, 0.8075, 0.6239], ["Al", 0.3474, 0.8408, 0.9484], ["O", 0.5015, 0.4858, 0.6211], ["O", 0.6382, 0.3372, 0.6244], ["O", 0.0318, 0.8775, 0.9153], ["O", 0.8016, 0.518, 0.7108], ["O", 0.0906, 0.4353, 0.9103], ["O", 0.2268, 0.8981, 0.8216], ["O", 0.2434, 0.3448, 0.6873], ["O", 0.6836, 0.5972, 0.7494], ["Si", 0.9969, 0.739, 0.7638], ["O", 0.4892, 0.9958, 0.965], ["O", 0.0721, 0.2115, 0.733], ["Si", 0.3827, 0.4551, 0.788], ["O", 0.0021, 0.4843, 0.6206], ["O", 0.9437, 0.2209, 0.7821], ["O", 0.3557, 0.2014, 0.6243], ["O", 0.9799, 0.9925, 0.625], ["Al", 0.6607, 0.8875, 0.7002], ["O", 0.9967, 0.8361, 0.6693], ["Si", 0.2437, 0.4594, 0.8978], ["O", 0.8488, 0.6664, 0.6248], ["Si", 0.2107, 0.7273, 0.7307], ["O", 0.1532, 0.3501, 0.6231], ["O", 0.3303, 0.4215, 0.9223], ["O", 0.7437, 0.1674, 0.8726], ["Si", 0.0873, 0.2274, 0.7684], ["O", 0.1057, 0.097, 0.7819], ["O", 0.8728, 0.1974, 0.6212], ["Al", 0.9182, 0.9503, 0.66], ["O", 0.1622, 0.3257, 0.9658], ["O", 0.806, 0.6475, 0.9642], ["O", 0.52, 0.0261, 0.7282], ["O", 0.3355, 0.215, 0.9638], ["O", 0.9723, 0.81, 0.7914], ["O", 0.5396, 0.5417, 0.8683], ["Si", 0.1248, 0.1941, 0.7016], ["O", 0.3866, 0.1839, 0.7315], ["Si", 0.7527, 0.4968, 0.7443], ["Si", 0.4338, 0.1472, 0.8675], ["O", 0.499, 0.0743, 0.8426], ["O", 0.5886, 0.7388, 0.9062], ["O", 0.0457, 0.9809, 0.8358], ["O", 0.994, 0.4888, 0.9613], ["O", 0.892, 0.5621, 0.7647], ["O", 0.5379, 0.1873, 0.8953], ["O", 0.4474, 0.0821, 0.6744], ["O", 0.6165, 0.803, 0.7341], ["Si", 0.6338, 0.0413, 0.8517], ["O", 0.8133, 0.3378, 0.9177], ["O", 0.7661, 0.0706, 0.7109], ["O", 0.9778, 0.6084, 0.9121], ["O", 0.8389, 0.1548, 0.9648], ["O", 0.806, 0.7027, 0.8853], ["O", 0.755, 0.8482, 0.6762], ["Si", 0.1478, 0.9168, 0.849], ["O", 0.1609, 0.067, 0.6979], ["O", 0.4491, 0.8681, 0.7902], ["O", 0.1511, 0.154, 0.9223], ["O", 0.8372, 0.9489, 0.7967], ["O", 0.3331, 0.619, 0.8834], ["O", 0.718, 0.1442, 0.6639], ["Al", 0.3977, 0.9749, 0.8078], ["Si", 0.5574, 0.6335, 0.7433], ["Si", 0.5481, 0.0358, 0.6582], ["O", 0.969, 0.8054, 0.7345], ["Si", 0.4146, 0.4634, 0.6859], ["O", 0.4495, 0.604, 0.6667], ["Si", 0.6899, 0.1904, 0.9042], ["Si", 0.4982, 0.347, 0.6372], ["O", 0.2215, 0.3842, 0.7748], ["Si", 0.9858, 0.7115, 0.6465], ["Al", 0.7022, 0.167, 0.7357]]}, "structure_after_r2scan": {"lattice_angstrom": [[9.228, 5.328, 0.0], [-9.228, 5.328, 0.0], [0.0, 0.0, 46.517]], "sites_fractional": [["Si", 0.999, 0.4976, 0.5859], ["Si", 0.1613, 0.8274, 0.5902], ["Si", 0.9951, 0.9976, 0.5906], ["Si", 0.1653, 0.3351, 0.5889], ["Si", 0.3345, 0.6684, 0.5892], ["Si", 0.3331, 0.1683, 0.5895], ["Si", 0.5, 0.4973, 0.587], ["Si", 0.6599, 0.827, 0.5891], ["Si", 0.5017, 0.0004, 0.5896], ["Si", 0.6631, 0.333, 0.589], ["Si", 0.8359, 0.6657, 0.5896], ["Si", 0.8359, 0.1684, 0.5875], ["C", 0.1674, 0.6663, 0.5756], ["C", 0.3311, 0.9978, 0.578], ["C", 0.1642, 0.1658, 0.5772], ["C", 0.3333, 0.5008, 0.5759], ["C", 0.4987, 0.834, 0.5753], ["C", 0.4982, 0.3307, 0.574], ["C", 0.6686, 0.6656, 0.576], ["C", 0.8286, 0.9964, 0.5765], ["C", 0.6667, 0.1676, 0.5763], ["C", 0.8311, 0.4984, 0.5755], ["C", 0.9995, 0.8336, 0.5761], ["C", 0.0009, 0.3327, 0.5733], ["Si", 0.1674, 0.6671, 0.5348], ["Si", 0.3325, 0.9993, 0.5358], ["Si", 0.1661, 0.1664, 0.5356], ["Si", 0.3328, 0.5, 0.5349], ["Si", 0.4998, 0.8336, 0.5349], ["Si", 0.4997, 0.3325, 0.5343], ["Si", 0.6678, 0.6668, 0.535], ["Si", 0.8321, 0.9988, 0.5353], ["Si", 0.6665, 0.1669, 0.5351], ["Si", 0.8322, 0.4995, 0.5348], ["Si", 0.9999, 0.8335, 0.5354], ["Si", 0.0004, 0.333, 0.5338], ["C", 0.1667, 0.5, 0.5216], ["C", 0.3333, 0.8333, 0.5216], ["C", 0.1667, 1.0, 0.5216], ["C", 0.3333, 0.3333, 0.5216], ["C", 0.5, 0.6667, 0.5216], ["C", 0.5, 0.1667, 0.5216], ["C", 0.6667, 0.5, 0.5216], ["C", 0.8333, 0.8333, 0.5216], ["C", 0.6667, 1.0, 0.5216], ["C", 0.8333, 0.3333, 0.5216], ["C", 0.0, 0.6667, 0.5216], ["C", 0.0, 0.1667, 0.5216], ["Si", 0.1667, 0.5, 0.4809], ["Si", 0.3333, 0.8333, 0.4809], ["Si", 0.1667, 1.0, 0.4809], ["Si", 0.3333, 0.3333, 0.4809], ["Si", 0.5, 0.6667, 0.4809], ["Si", 0.5, 0.1667, 0.4809], ["Si", 0.6667, 0.5, 0.4809], ["Si", 0.8333, 0.8333, 0.4809], ["Si", 0.6667, 1.0, 0.4809], ["Si", 0.8333, 0.3333, 0.4809], ["Si", 0.0, 0.6667, 0.4809], ["Si", 0.0, 0.1667, 0.4809], ["C", 0.1667, 0.6667, 0.4673], ["C", 0.3333, 0.0, 0.4673], ["C", 0.1667, 0.1667, 0.4673], ["C", 0.3333, 0.5, 0.4673], ["C", 0.5, 0.8333, 0.4673], ["C", 0.5, 0.3333, 0.4673], ["C", 0.6667, 0.6667, 0.4673], ["C", 0.8333, 0.0, 0.4673], ["C", 0.6667, 0.1667, 0.4673], ["C", 0.8333, 0.5, 0.4673], ["C", 0.0, 0.8333, 0.4673], ["C", 0.0, 0.3333, 0.4673], ["Si", 0.1667, 0.6667, 0.4267], ["Si", 0.3333, 0.0, 0.4267], ["Si", 0.1667, 0.1667, 0.4267], ["Si", 0.3333, 0.5, 0.4267], ["Si", 0.5, 0.8333, 0.4267], ["Si", 0.5, 0.3333, 0.4267], ["Si", 0.6667, 0.6667, 0.4267], ["Si", 0.8333, 0.0, 0.4267], ["Si", 0.6667, 0.1667, 0.4267], ["Si", 0.8333, 0.5, 0.4267], ["Si", 0.0, 0.8333, 0.4267], ["Si", 0.0, 0.3333, 0.4267], ["C", 1.0, 0.5, 0.4133], ["C", 0.1667, 0.8333, 0.4133], ["C", 0.0, 0.0, 0.4133], ["C", 0.1667, 0.3333, 0.4133], ["C", 0.3333, 0.6667, 0.4133], ["C", 0.3333, 0.1667, 0.4133], ["C", 0.5, 0.5, 0.4133], ["C", 0.6667, 0.8333, 0.4133], ["C", 0.5, 1.0, 0.4133], ["C", 0.6667, 0.3333, 0.4133], ["C", 0.8333, 0.6667, 0.4133], ["C", 0.8333, 0.1667, 0.4133], ["Si", 1.0, 0.5, 0.3726], ["Si", 0.1667, 0.8333, 0.3726], ["Si", 0.0, 0.0, 0.3726], ["Si", 0.1667, 0.3333, 0.3726], ["Si", 0.3333, 0.6667, 0.3726], ["Si", 0.3333, 0.1667, 0.3726], ["Si", 0.5, 0.5, 0.3726], ["Si", 0.6667, 0.8333, 0.3726], ["Si", 0.5, 1.0, 0.3726], ["Si", 0.6667, 0.3333, 0.3726], ["Si", 0.8333, 0.6667, 0.3726], ["Si", 0.8333, 0.1667, 0.3726], ["C", 0.1667, 0.6667, 0.3591], ["C", 0.3333, 0.0, 0.3591], ["C", 0.1667, 0.1667, 0.3591], ["C", 0.3333, 0.5, 0.3591], ["C", 0.5, 0.8333, 0.3591], ["C", 0.5, 0.3333, 0.3591], ["C", 0.6667, 0.6667, 0.3591], ["C", 0.8333, 0.0, 0.3591], ["C", 0.6667, 0.1667, 0.3591], ["C", 0.8333, 0.5, 0.3591], ["C", 0.0, 0.8333, 0.3591], ["C", 0.0, 0.3333, 0.3591], ["H", 0.1667, 0.6667, 0.3361], ["H", 0.3333, 0.0, 0.3361], ["H", 0.1667, 0.1667, 0.3361], ["H", 0.3333, 0.5, 0.3361], ["H", 0.5, 0.8333, 0.3361], ["H", 0.5, 0.3333, 0.3361], ["H", 0.6667, 0.6667, 0.3361], ["H", 0.8333, 0.0, 0.3361], ["H", 0.6667, 0.1667, 0.3361], ["H", 0.8333, 0.5, 0.3361], ["H", 0.0, 0.8333, 0.3361], ["H", 0.0, 0.3333, 0.3361], ["Si", 0.0004, 0.4991, 0.9977], ["Si", 0.1708, 0.834, 0.998], ["Si", 0.0022, 0.9981, 0.0011], ["Si", 0.1653, 0.3321, 0.0011], ["Si", 0.3343, 0.6682, 0.9993], ["Si", 0.3341, 0.1747, 0.9996], ["Si", 0.5011, 0.5034, 0.0022], ["Si", 0.6668, 0.8391, 0.0003], ["Si", 0.4982, 0.0012, 0.9999], ["Si", 0.6658, 0.3359, 0.0002], ["Si", 0.8319, 0.6666, 0.0001], ["Si", 0.8352, 0.1653, 0.0003], ["C", 0.1652, 0.665, 0.0126], ["C", 0.3327, 0.0051, 0.0128], ["C", 0.166, 0.1666, 0.0142], ["C", 0.3327, 0.5006, 0.0133], ["C", 0.5, 0.835, 0.0141], ["C", 0.5007, 0.3353, 0.0145], ["C", 0.6681, 0.672, 0.0139], ["C", 0.836, 0.0006, 0.0141], ["C", 0.668, 0.1688, 0.0124], ["C", 0.8353, 0.5007, 0.0129], ["C", 0.0013, 0.8306, 0.0126], ["C", 0.9995, 0.3343, 0.0128], ["Si", 0.1658, 0.6661, 0.0533], ["Si", 0.3328, 0.001, 0.0534], ["Si", 0.1667, 0.1663, 0.0543], ["Si", 0.3331, 0.5004, 0.054], ["Si", 0.4998, 0.8333, 0.054], ["Si", 0.4998, 0.3329, 0.0544], ["Si", 0.6671, 0.6682, 0.0542], ["Si", 0.8337, 0.9999, 0.0543], ["Si", 0.6667, 0.1671, 0.0536], ["Si", 0.8344, 0.5003, 0.0536], ["Si", 0.0004, 0.8321, 0.0536], ["Si", 0.9998, 0.3338, 0.0537], ["C", 0.1667, 0.5, 0.0675], ["C", 0.3333, 0.8333, 0.0675], ["C", 0.1667, 1.0, 0.0675], ["C", 0.3333, 0.3333, 0.0675], ["C", 0.5, 0.6667, 0.0675], ["C", 0.5, 0.1667, 0.0675], ["C", 0.6667, 0.5, 0.0675], ["C", 0.8333, 0.8333, 0.0675], ["C", 0.6667, 1.0, 0.0675], ["C", 0.8333, 0.3333, 0.0675], ["C", 0.0, 0.6667, 0.0675], ["C", 0.0, 0.1667, 0.0675], ["Si", 0.1667, 0.5, 0.1083], ["Si", 0.3333, 0.8333, 0.1083], ["Si", 0.1667, 1.0, 0.1083], ["Si", 0.3333, 0.3333, 0.1083], ["Si", 0.5, 0.6667, 0.1083], ["Si", 0.5, 0.1667, 0.1083], ["Si", 0.6667, 0.5, 0.1083], ["Si", 0.8333, 0.8333, 0.1083], ["Si", 0.6667, 1.0, 0.1083], ["Si", 0.8333, 0.3333, 0.1083], ["Si", 0.0, 0.6667, 0.1083], ["Si", 0.0, 0.1667, 0.1083], ["C", 0.1667, 0.6667, 0.1218], ["C", 0.3333, 0.0, 0.1218], ["C", 0.1667, 0.1667, 0.1218], ["C", 0.3333, 0.5, 0.1218], ["C", 0.5, 0.8333, 0.1218], ["C", 0.5, 0.3333, 0.1218], ["C", 0.6667, 0.6667, 0.1218], ["C", 0.8333, 0.0, 0.1218], ["C", 0.6667, 0.1667, 0.1218], ["C", 0.8333, 0.5, 0.1218], ["C", 0.0, 0.8333, 0.1218], ["C", 0.0, 0.3333, 0.1218], ["Si", 0.1667, 0.6667, 0.1624], ["Si", 0.3333, 0.0, 0.1624], ["Si", 0.1667, 0.1667, 0.1624], ["Si", 0.3333, 0.5, 0.1624], ["Si", 0.5, 0.8333, 0.1624], ["Si", 0.5, 0.3333, 0.1624], ["Si", 0.6667, 0.6667, 0.1624], ["Si", 0.8333, 0.0, 0.1624], ["Si", 0.6667, 0.1667, 0.1624], ["Si", 0.8333, 0.5, 0.1624], ["Si", 0.0, 0.8333, 0.1624], ["Si", 0.0, 0.3333, 0.1624], ["C", 1.0, 0.5, 0.1758], ["C", 0.1667, 0.8333, 0.1758], ["C", 0.0, 0.0, 0.1758], ["C", 0.1667, 0.3333, 0.1758], ["C", 0.3333, 0.6667, 0.1758], ["C", 0.3333, 0.1667, 0.1758], ["C", 0.5, 0.5, 0.1758], ["C", 0.6667, 0.8333, 0.1758], ["C", 0.5, 1.0, 0.1758], ["C", 0.6667, 0.3333, 0.1758], ["C", 0.8333, 0.6667, 0.1758], ["C", 0.8333, 0.1667, 0.1758], ["Si", 1.0, 0.5, 0.2165], ["Si", 0.1667, 0.8333, 0.2165], ["Si", 0.0, 0.0, 0.2165], ["Si", 0.1667, 0.3333, 0.2165], ["Si", 0.3333, 0.6667, 0.2165], ["Si", 0.3333, 0.1667, 0.2165], ["Si", 0.5, 0.5, 0.2165], ["Si", 0.6667, 0.8333, 0.2165], ["Si", 0.5, 1.0, 0.2165], ["Si", 0.6667, 0.3333, 0.2165], ["Si", 0.8333, 0.6667, 0.2165], ["Si", 0.8333, 0.1667, 0.2165], ["C", 0.1667, 0.6667, 0.2301], ["C", 0.3333, 0.0, 0.2301], ["C", 0.1667, 0.1667, 0.2301], ["C", 0.3333, 0.5, 0.2301], ["C", 0.5, 0.8333, 0.2301], ["C", 0.5, 0.3333, 0.2301], ["C", 0.6667, 0.6667, 0.2301], ["C", 0.8333, 0.0, 0.2301], ["C", 0.6667, 0.1667, 0.2301], ["C", 0.8333, 0.5, 0.2301], ["C", 0.0, 0.8333, 0.2301], ["C", 0.0, 0.3333, 0.2301], ["H", 0.1667, 0.6667, 0.2531], ["H", 0.3333, 0.0, 0.2531], ["H", 0.1667, 0.1667, 0.2531], ["H", 0.3333, 0.5, 0.2531], ["H", 0.5, 0.8333, 0.2531], ["H", 0.5, 0.3333, 0.2531], ["H", 0.6667, 0.6667, 0.2531], ["H", 0.8333, 0.0, 0.2531], ["H", 0.6667, 0.1667, 0.2531], ["H", 0.8333, 0.5, 0.2531], ["H", 0.0, 0.8333, 0.2531], ["H", 0.0, 0.3333, 0.2531], ["O", 0.6623, 0.0433, 0.9224], ["Si", 0.4899, 0.7264, 0.6454], ["O", 0.7274, 0.0556, 0.8224], ["O", 0.2477, 0.3527, 0.8704], ["O", 0.3697, 0.7246, 0.733], ["O", 0.3942, 0.8348, 0.9132], ["O", 0.0543, 0.756, 0.8665], ["Si", 0.4003, 0.3985, 0.8545], ["Si", 0.9754, 0.4617, 0.9272], ["O", 0.3384, 0.6802, 0.9648], ["Si", 0.8033, 0.0513, 0.7935], ["O", 0.518, 0.5063, 0.9672], ["Si", 0.9663, 0.7276, 0.8965], ["O", 0.9915, 0.5947, 0.6682], ["Si", 0.9998, 0.3457, 0.6348], ["O", 0.1589, 0.7322, 0.7596], ["Si", 0.2545, 0.2775, 0.9447], ["O", 0.4696, 0.3466, 0.7769], ["Si", 0.7566, 0.007, 0.9447], ["Si", 0.8506, 0.1771, 0.6878], ["Si", 0.4676, 0.7661, 0.894], ["O", 0.2323, 0.8484, 0.7089], ["O", 0.3502, 0.6798, 0.6247], ["Si", 0.656, 0.5018, 0.9534], ["O", 0.8641, 0.2919, 0.7137], ["Si", 0.6416, 0.6169, 0.8961], ["O", 0.138, 0.7975, 0.6253], ["O", 0.9682, 0.3505, 0.6696], ["O", 0.9757, 0.1243, 0.6792], ["O", 0.8667, 0.9898, 0.923], ["O", 0.5529, 0.87, 0.8655], ["O", 0.6593, 0.3589, 0.965], ["Al", 0.5098, 0.8618, 0.7557], ["O", 0.4566, 0.4995, 0.7178], ["O", 0.6565, 0.2915, 0.7488], ["O", 0.0977, 0.5567, 0.7137], ["Al", 0.3916, 0.03, 0.7114], ["O", 0.2739, 0.0139, 0.8712], ["Si", 0.9502, 0.4741, 0.6947], ["O", 0.1913, 0.8338, 0.9635], ["O", 0.5142, 0.0024, 0.6248], ["O", 0.6763, 0.8636, 0.9649], ["O", 0.6357, 0.5014, 0.9194], ["O", 0.4535, 0.0973, 0.7848], ["O", 0.5215, 0.8595, 0.6696], ["O", 0.437, 0.2682, 0.851], ["O", 0.4921, 0.3713, 0.6707], ["O", 0.0107, 0.9876, 0.9664], ["Si", 0.9994, 0.9367, 0.8012], ["Si", 0.0154, 0.9945, 0.9319], ["Al", 0.0758, 0.8672, 0.7041], ["O", 0.3914, 0.4485, 0.8219], ["O", 0.7024, 0.0336, 0.7657], ["O", 0.4845, 0.5918, 0.7725], ["Si", 0.4764, 0.2146, 0.7622], ["O", 0.6308, 0.7988, 0.6242], ["Al", 0.3475, 0.8356, 0.9491], ["O", 0.5013, 0.4821, 0.6219], ["O", 0.6396, 0.3343, 0.6246], ["O", 0.0327, 0.8707, 0.9161], ["O", 0.8103, 0.484, 0.707], ["O", 0.0931, 0.4286, 0.9109], ["O", 0.236, 0.8724, 0.8224], ["O", 0.239, 0.3324, 0.6868], ["O", 0.6842, 0.5658, 0.7444], ["Si", 0.9986, 0.7122, 0.7621], ["O", 0.4886, 0.9907, 0.9656], ["O", 0.0717, 0.1993, 0.7332], ["Si", 0.3924, 0.4353, 0.7883], ["O", 0.997, 0.4833, 0.621], ["O", 0.9528, 0.1992, 0.7842], ["O", 0.3553, 0.1964, 0.6247], ["O", 0.9815, 0.9923, 0.6251], ["Al", 0.6566, 0.8635, 0.6995], ["O", 0.002, 0.833, 0.6686], ["Si", 0.2448, 0.4509, 0.898], ["O", 0.8542, 0.6628, 0.6251], ["Si", 0.2158, 0.7067, 0.7292], ["O", 0.1469, 0.348, 0.6244], ["O", 0.3321, 0.4154, 0.9226], ["O", 0.7507, 0.1575, 0.8727], ["Si", 0.0923, 0.2069, 0.7684], ["O", 0.1085, 0.0712, 0.7797], ["O", 0.8663, 0.1959, 0.6222], ["Al", 0.9216, 0.9433, 0.6597], ["O", 0.1632, 0.3217, 0.9661], ["O", 0.8047, 0.6447, 0.9648], ["O", 0.5234, 0.0064, 0.7297], ["O", 0.3346, 0.2105, 0.9645], ["O", 0.9764, 0.7834, 0.7901], ["O", 0.5414, 0.5294, 0.8689], ["Si", 0.123, 0.1825, 0.7018], ["O", 0.3852, 0.1601, 0.7329], ["Si", 0.7583, 0.4691, 0.7402], ["Si", 0.4397, 0.1352, 0.8666], ["O", 0.5079, 0.064, 0.842], ["O", 0.5886, 0.728, 0.907], ["O", 0.058, 0.9642, 0.8336], ["O", 0.9936, 0.483, 0.9619], ["O", 0.892, 0.536, 0.7622], ["O", 0.5432, 0.1784, 0.8944], ["O", 0.4463, 0.0668, 0.6757], ["O", 0.6215, 0.78, 0.7335], ["Si", 0.6408, 0.0297, 0.8521], ["O", 0.8158, 0.3298, 0.918], ["O", 0.7607, 0.0431, 0.7111], ["O", 0.9787, 0.6022, 0.913], ["O", 0.838, 0.1495, 0.9652], ["O", 0.8083, 0.6969, 0.8859], ["O", 0.759, 0.8369, 0.6756], ["Si", 0.1557, 0.8991, 0.8485], ["O", 0.1533, 0.0522, 0.6991], ["O", 0.4558, 0.8448, 0.7905], ["O", 0.1514, 0.1485, 0.9227], ["O", 0.842, 0.9242, 0.7969], ["O", 0.3344, 0.6106, 0.8837], ["O", 0.7157, 0.1342, 0.6658], ["Al", 0.4053, 0.9527, 0.808], ["Si", 0.5613, 0.6099, 0.7421], ["Si", 0.5477, 0.0246, 0.6586], ["O", 0.9713, 0.7808, 0.7331], ["Si", 0.4102, 0.4504, 0.6855], ["O", 0.4498, 0.5973, 0.6679], ["Si", 0.695, 0.1828, 0.904], ["Si", 0.4985, 0.3417, 0.6369], ["O", 0.231, 0.3602, 0.7751], ["Si", 0.995, 0.7105, 0.6459], ["Al", 0.7081, 0.1456, 0.7369]]}, "definitions": "The barrier for holes is the channel's valence edge less the insulator's, and that for electrons is the insulator's conduction edge less the channel's. By our own rule, the glass's valence edge passes over one filled level for every 20 anions, which in oxides usually puts it 0.2 to 0.7 eV under the highest, and with nitrogen can put it further. Its conduction edge passes over up to as many empty levels that are spread over fewer than ten atoms.", "run_times": ["r²SCAN and HSE06 on the channel's crystal (8 atoms): 8 s on 16 vCPUs (Intel Xeon).", "melt, quench and vibrations of the glass with PET-MAD, 6 runs (116 atoms): 2,184 to 2,346 s each on 4 vCPUs (AMD EPYC).", "r²SCAN relaxation of the glass in the DFT code, 6 runs (116 atoms): 107 to 225 s each on 16 vCPUs (AMD EPYC, Intel Xeon).", "levels of the glass in the DFT code, once with HSE06 and twice with dielectric-dependent PBE0, 6 runs (116 atoms): 189 to 423 s each on 16 vCPUs (AMD EPYC).", "melt and quench of the insulator on the channel with PET-MAD, 10 runs (296 atoms): 712 to 4,034 s each on 16 vCPUs (AMD EPYC, Intel Xeon).", "r²SCAN relaxation of the stack in the DFT code, 10 runs (392 atoms): 170 to 347 s each on 16 vCPUs (AMD EPYC, Intel Xeon)."]}